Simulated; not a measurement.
{"property": "binding of a point defect to a dislocation", "host": "AlSb", "host_structure": "zinc-blende", "dislocation": "90° Shockley partial", "burgers_vector": "1/6⟨112⟩, 2.52 Å long", "line": "⟨110⟩", "glide_plane": "{111}", "core": "Al core", "form": "glide set, with the double-period reconstruction", "defect": "Cr in place of Al", "series": ["Substitutes for Al, and its vacancy, at the 90° Shockley partial (Al core; double period) in AlSb, by defect", "Cr in place of Al at the dislocations of AlSb, by dislocation"], "definition": "The defect's energy in the perfect crystal less that at its best place found at the core, each over the same cell without it, so that a positive value means attraction. The defect is defined by the atoms added and removed, and may take any shape. The main value has the Fermi level at the middle of each method's own gap, and on each side the charge that HSE06 makes stable there, among those found. The cores' own bands keep their filling.", "cell": "A periodic cell of 576 atoms, 17.5 Å long along the line, has two straight dislocations of opposite sign, joined by a ribbon of intrinsic stacking fault. Each lies 21 Å from the nearest other, and the cell was strained to cancel its mean stress, except along the line. The two cores are chemically unlike, and can carry opposite charges, which shifts each one's electrostatic potential. One dislocation takes the defect.", "method": "Plane-wave PAW DFT in our DFT code, at 0 K, with no vibrations or spin–orbit coupling. Every run has a cutoff of 330 eV (the middle of its fade, and below the program's default for many elements), with our DFT code's larger frozen core for Sb, and Gaussian smearing of 0.01 eV. r²SCAN relaxed the structures, at its own lattice. The values in HSE06 and a dielectric-dependent r²SCAN hybrid (9.7% exact exchange, which is 1/ε∞ in r²SCAN) are single points on those. Each supercell's energy follows our DFT code's search for lower electronic states, magnetic ones included. The reference is a perfect supercell of 576 atoms with the same length along the line. Forces are under 0.02 eV/Å, at the k-point (¼, ¼, ¼). Charged cells have Kumagai and Oba's correction, with r²SCAN's static permittivity (a mean of 11.6), and the two cells are aligned by the potential at the atoms farthest from the cores. A charge counts only where our own test finds its carriers bound to the defect, and not spread through the cell or along a core. A carrier that only a hybrid's own relaxation would trap is missed.", "search": "At the core the learned potential PET-OMat made 64 relaxations, from unlike sites and from random leaps. At each charge of the main search another learned potential relaxed 44 starts. DFT relaxed 25 structures: the lowest of those and some sites picked for their strain or bonding, and at other charges its own lowest and some with a bond opened. The perfect crystal was searched likewise, with 8 in DFT. At the charge +2 at the core, HSE06 was also run on a structure of higher spin (2 Al + 4 Sb at 2.74–2.97 Å, 1.4 Å from the core's middle), which in r²SCAN has 5 μB and lies 0.07 eV above the best. Each hybrid that ran at that charge takes the lower of the two, which in HSE06 is that structure.", "known_errors": "This kind of calculation missed its small check against measurements. In Si, r²SCAN binds neutral O 44% and neutral B 90% more strongly than measured, and neutral Au 53% more weakly, though measurements average over sites. A weaker check of sites, mostly against images of nitride alloys, passed with 9 of 10: in eight cases in GaN, AlN and diamond (four from one experiment) r²SCAN puts the solute on the observed side of the core, as its size alone would, and in GaN it picks the dislocation that gathers more Al, but not the one that gathers more Mg. Binding energies in other hosts, and the charge levels, are unchecked. In 15 repeats, a cell with 1.8 times the atoms changed r²SCAN's binding by 0.025 eV (3%) on average, and by up to 0.08 eV (20%) for a charged dopant in GaAs. In 5, a longer line changed it by 0.016 eV (1%) on average. In 29 random cases, two searches from different seeds, one twice as wide and neither with exchanges of atoms, gave main values within 0.05 eV in 25. For a vacancy and an interstitial in SiC they differed by 0.6 and 0.7 eV (19 and 66%). In 6 cases the energy at some charge differed by over 0.1 eV, so the other charges and the levels are less sure. On 67 bindings in 14 semiconductors, r²SCAN in VASP differed by 0.024 eV (2%) on average, and at most by 0.18 eV (43%), for Cu in InP. That leaves out five in which VASP ended in another spin state, and those in which it gave no value. In 58 tests of r²SCAN, PBEsol and RPBE on small cells, these settings gave forces within 0.5% of those at 600 eV with the default cores.", "charge": {"at_the_core": 0, "in_the_perfect_crystal": -1}, "binding_energy_eV": {"r²SCAN": 0.42, "HSE06": 0.45, "dielectric-dependent r²SCAN hybrid": 0.42}, "by_charge": {"+3": {"r²SCAN at the core": "4 Sb + 2 Al at 2.75–3.10 Å, 4.0 μB, but not stable while the clean core is neutral, so the core itself may hold these carriers", "r²SCAN in the perfect crystal": "not calculated"}, "+2": {"r²SCAN at the core": "4 Sb + 2 Al at 2.74–3.14 Å, 3.0 μB", "r²SCAN in the perfect crystal": "not calculated"}, "+1": {"r²SCAN at the core": "4 Sb + 1 Al at 2.74–3.27 Å, 4.0 μB", "r²SCAN in the perfect crystal": "4 Sb at 2.67 Å, 2.0 μB", "binding_eV": {"r²SCAN": 1.13, "HSE06": 1.51}}, "0": {"r²SCAN at the core": "1 Al + 4 Sb at 2.74–3.14 Å, 5.0 μB", "r²SCAN in the perfect crystal": "4 Sb at 2.67–2.69 Å, 3.0 μB", "binding_eV": {"r²SCAN": 0.63, "HSE06": 0.87}}, "−1": {"r²SCAN at the core": "4 Sb at 2.70–2.77 Å, 4.0 μB", "r²SCAN in the perfect crystal": "4 Sb at 2.69–2.70 Å, 4.0 μB"}, "−2": {"r²SCAN at the core": "not calculated", "r²SCAN in the perfect crystal": "4 Sb at 2.69 Å, 5.0 μB"}}, "charge_levels": {"about": "Transitions between the charges that count, in eV above the perfect crystal's valence edge, so with no shallow, hydrogen-like ones. HSE06 has only the charges that r²SCAN makes stable, or nearly so, in or near its gap, at the core or in the crystal. The core's are given only within the window in which the clean core stays neutral, as judged by the clean array's bands and by opening a bond to trap two carriers.", "r²SCAN": {"crystal's_gap": 1.52, "in_the_perfect_crystal": {"+1/0": 0.11, "0/−1": 0.54, "−1/−2": 1.17}, "window": [0.31, 0.85], "at_the_core": {"+1/0": 0.61}, "binding_eV_with_the_Fermi_level_at_the_window's_ends": [0.93]}, "HSE06": {"crystal's_gap": 1.79, "in_the_perfect_crystal": {"+1/0": 0.06, "0/−1": 0.48, "−1/−2": 1.36}, "window": [0.37, 1.15], "at_the_core": {"+2/+1": 0.43, "+1/0": 0.7, "0/−1": 0.97}}}, "by_place": {"about": "r²SCAN's binding at each unlike place that it relaxed, with the charge 0 there and in the perfect crystal.", "columns": ["x from the core's middle (Å)", "y", "the clean site's volume (% over the crystal's)", "nearest atoms", "binding (eV)"], "rows": [[-1.1, 0.2, -2.1, "1 Al + 4 Sb at 2.74–3.14 Å, with 5 μB, for 3 in the crystal", 0.63], [2.6, 0.2, 1.4, "1 Al + 4 Sb at 2.76–3.18 Å, with 5 μB, for 3 in the crystal", 0.63], [-2.7, 0.2, 0.2, "1 Al + 4 Sb at 2.75–3.21 Å, with 5 μB, for 3 in the crystal", 0.61], [-0.1, -3.3, 5.9, "4 Sb at 2.69–2.76 Å", 0.5], [0.7, 0.2, -2.1, "3 Sb + 1 Al at 2.65–2.73 Å", 0.45], [-0.8, 0.2, -2.8, "3 Sb + 1 Al at 2.64–2.72 Å", 0.44], [2.5, 3.7, -5.2, "4 Sb at 2.64–2.67 Å", 0.06], [10.0, -10.5, 0.0, "4 Sb at 2.67–2.69 Å", 0.04, "between the dislocations"]]}, "structures_in_r²SCAN": {"about": "Of the main states. Atoms are given in Å from the guest, with z along the line, and at the core y normal to {111}. The crystal's nearest neighbours are 2.68 Å apart. A Löwdin charge depends on its basis, and suits only a comparison of the two places.", "clean_core": {"period_ang": 8.74, "in_8.74_ang_of_line": {"rings_of_3_4_5_or_7_atoms": {"5": 4, "7": 8}, "atoms_without_their_four_usual_neighbours": {"Al bonded to 1 Al and 3 Sb": 4}}, "shortest_and_longest_bonds_ang": {"Al–Sb": [2.62, 2.8], "Al–Al": [2.6, 2.6]}, "least_and_greatest_bond_angle_deg": [91, 136]}, "at_the_core": {"ang_from_the_core's_middle": 1.1, "side": "level with its middle", "clean_site's_Voronoi_volume_percent_over_the_crystal's": -2.1, "clean_site's_neighbours": {"Al": 1, "Sb": 3}, "electron's_potential_energy_at_the_clean_site_over_the_far_atoms'_eV": 0.79, "nearest_atoms": "1 Al + 4 Sb at 2.74–3.14 Å", "ang_off_its_site": 1.94, "host_atoms_that_moved_over_0.3_bonds": 1, "Lowdin_charge_e": 0.75, "moment_added_to_the_cell_muB": 5.0, "guest's_Hirshfeld_moment_muB": 4.16, "atoms": ["Cr 0.00 0.00 0.00", "Al -2.00 0.21 -1.86", "Sb 1.70 -0.90 2.00", "Sb 0.87 2.64 0.17", "Sb 1.17 -0.77 -2.41", "Sb -3.01 -0.80 0.46", "Al -2.01 0.27 2.80", "Al 0.32 0.19 3.94", "Al 1.14 -3.44 -2.09", "Al -0.15 3.70 -2.01", "Sb -2.63 2.80 -1.99", "Al 1.26 -3.48 2.34", "Al -0.20 3.76 2.31", "Al 3.92 0.02 -2.06", "Al -2.77 -3.48 0.25", "Sb -2.67 2.83 2.42", "Al 4.20 -0.04 2.35"]}, "in_the_perfect_crystal": {"nearest_atoms": "4 Sb at 2.69–2.70 Å", "ang_off_its_site": 0.0, "host_atoms_that_moved_over_0.3_bonds": 0, "Lowdin_charge_e": 0.78, "moment_added_to_the_cell_muB": 4.0, "guest's_Hirshfeld_moment_muB": 3.82, "charge_correction_eV": 0.06, "atoms": ["Cr 0.00 0.00 0.00", "Sb -2.55 -0.86 -0.09", "Sb 1.25 -0.98 -2.17", "Sb -0.04 2.69 0.08", "Sb 1.35 -0.86 2.17", "Al -3.76 0.00 2.12", "Al 3.74 -0.04 -2.17", "Al 2.47 3.55 0.03", "Al -2.52 -3.52 -0.03", "Al -1.26 3.56 -2.13", "Al 0.05 0.00 4.33", "Al 0.02 -0.04 -4.33", "Al 1.29 -3.52 2.17", "Al -1.27 3.63 2.21", "Al -3.84 -0.01 -2.22", "Al 3.83 -0.01 2.23", "Al 1.29 -3.61 -2.23"]}}, "run_times": ["r²SCAN relaxation of the host alone in the dipole's cell, with a search for lower electronic states, in our DFT code (576 atoms): 659 s on 32 vCPUs (AMD EPYC).", "a search of a defect's sites and shapes, with the learned potential PET-OMat, 2 runs (576 atoms): 130 to 247 s each on 16 vCPUs (AMD EPYC, AMD EPYC 9755).", "r²SCAN relaxation of the defect in the dipole's cell, with a search for lower electronic states, in our DFT code, 25 runs (576 atoms): 68 to 231 s each on one H100.", "relaxations with a learned potential, and not DFT, 9 runs (576 atoms): 4 to 10 s each on one shared H100.", "r²SCAN relaxation of the host after the guest has left, in the dipole's cell, with a search for lower electronic states, in our DFT code, 10 runs (576 atoms): 43 to 84 s each on one H100.", "HSE06 single point of the defect in the dipole's cell, with a search for lower electronic states, in our DFT code, 6 runs (576 atoms): 94 to 448 s each on one H100.", "HSE06 single point of the host alone in the dipole's cell, with a search for lower electronic states, in our DFT code (576 atoms): 63 s on one H100.", "r²SCAN relaxation of carriers that the clean core traps, in the dipole's cell, with a search for lower electronic states, in our DFT code, 2 runs (576 atoms): 35 to 84 s each on one H100.", "HSE06 single point of carriers that the clean core traps, in the dipole's cell, with a search for lower electronic states, in our DFT code (576 atoms): 69 s on one H100.", "dielectric-dependent r²SCAN hybrid single point of the defect in the dipole's cell, with a search for lower electronic states, in our DFT code (576 atoms): 574 s on one H100.", "dielectric-dependent r²SCAN hybrid single point of the host alone in the dipole's cell, with a search for lower electronic states, in our DFT code (576 atoms): 90 s on one H100.", "r²SCAN relaxation of the host alone in the perfect supercell, with a search for lower electronic states, in our DFT code (576 atoms): 31 s on one H100.", "r²SCAN relaxation of the defect in the perfect supercell, with a search for lower electronic states, in our DFT code, 8 runs (576 atoms): 58 to 137 s each on one H100.", "HSE06 single point of the defect in the perfect supercell, with a search for lower electronic states, in our DFT code, 4 runs (576 atoms): 85 to 276 s each on one H100.", "HSE06 single point of the host alone in the perfect supercell, with a search for lower electronic states, in our DFT code (576 atoms): 67 s on one H100.", "dielectric-dependent r²SCAN hybrid single point of the defect in the perfect supercell, with a search for lower electronic states, in our DFT code (576 atoms): 287 s on one H100.", "dielectric-dependent r²SCAN hybrid single point of the host alone in the perfect supercell, with a search for lower electronic states, in our DFT code (576 atoms): 93 s on one H100."]}